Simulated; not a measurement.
{"formula": "CuGaHfSe3", "space_group": "Cmcm", "property": "band gap under pressure", "method": {"name": "r²SCAN, from cells of slightly less and more volume with the shape and atoms relaxed, at 0 K", "program": "dft", "known_error": "In our tests of r²SCAN on nine mostly stiff crystals without moments, the gap's dE/d ln V was on average 1.0 eV from the measured one and its dE/dP 7 meV per GPa, though a soft crystal's error per GPa can be many times that."}, "notes": ["The slopes leave out spin–orbit coupling, which can change them.", "The remaining notes are on the crystal's structure and ground state.", "r²SCAN puts Cu's and Ag's filled d levels too high, so such a compound's gap is typically 0.6 to 1.1 eV too narrow, and can close."], "caution": "Some of these results are doubtful; see the notes after them.", "values": {"gap_slope_with_pressure_meV_per_GPa": null, "gap_slope_with_log_volume_eV": null, "least_direct_gap_slope_with_log_volume_eV": 0.6, "hydrostatic_bulk_modulus_GPa": 39.9}, "structure": {"cell": {"a": 3.813, "b": 13.727, "c": 10.059}, "sites": [["Ga", "4c", 0, 0.2505, 0.25], ["Cu", "4c", 0, 0.5354, 0.25], ["Hf", "4a", 0, 0, 0], ["Se", "4c", 0, 0.9245, 0.25], ["Se", "8f", 0, 0.3669, 0.5531]], "relaxed_in": "r²SCAN", "starting_structure": "a guess, made by putting other elements into a known structure and scaling its cell"}, "ground_state": {"method": "r²SCAN", "program": "dft", "energy_above_hull_meV_per_atom": 157, "band_gap_eV": 0.8, "band_gap_with_spin_orbit_eV": 0.76, "magnetic_order": "none"}, "notes_on_the_results": {"notes": ["With 2% less and more volume (steps of 0.02 in ln V), and the shape and atoms relaxed, the pressure changes by +0.84 and −0.76 GPa, which is a bulk modulus of 39.9 GPa. Each 1% of volume changes a by 0.21%, b by 0.56% and c by 0.23%.", "The r²SCAN gap changes by −86 meV when squeezed and by +9 meV when stretched. Those make no single slope, as the top of the valence bands moves to another k-point when squeezed. The squeezed side alone gives a dE/d ln V of 4.30 eV and the stretched side 0.45, and neither counts as a result.", "The least direct gap changes by −15 meV when squeezed and by +9 meV when stretched, so its dE/d ln V is 0.60 eV and its dE/dP is −15.0 meV per GPa. The two sides differ, so that slope is rough.", "Its elastic constants didn't settle whether the structure is mechanically stable, and these results are for it with its symmetry kept.", "A slope of under 1 eV in the volume is within the method's error, so even its sign is unsure."]}, "run_times": {"this_property": ["r²SCAN relaxation in a fixed cell, 6 runs (12 atoms, 160 k-points): from 11 s (2 steps) to 27 s (6 steps) on 16 vCPUs (AMD EPYC), summing to 1.8 min.", "r²SCAN single point with band energies, 3 runs (12 atoms, 96 k-points, bands at 28 k-points): 17 to 20 s each on 4 vCPUs (AMD EPYC), summing to 55 s.", "Together these used 32 vCPU-minutes."]}}